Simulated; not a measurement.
{"formula": "SrLaMg", "space_group": "I4mm", "property": "Bader charges", "method": {"name": "r²SCAN, with Bader's analysis of the density", "program": "our DFT code", "known_error": "In our tests on over 100 crystals, our DFT code's and VASP's mean charges of an element differed by 0.01 e in the median, and by about 0.3 e at most, in perchlorates, where our DFT code's match a calculation with all the electrons."}, "notes": ["A Bader charge is not an oxidation state: in a salt it's usually smaller, and in an alloy it also counts how the atoms share the space.", "Our own script averages the atoms' charges, and gives any maximum of the density on a bond between two like atoms of a non-metal or metalloid to those atoms.", "Electrons between the atoms, as in an electride, count as an atom's unless the density has a maximum there."], "caution": "The crystal's structure or ground state is in some doubt; see the notes after the results.", "structure": {"cell": {"a": 3.982, "c": 14.592}, "sites": [["Sr", "2a", 0, 0, 0], ["La", "2a", 0, 0, 0.2874], ["Mg", "2a", 0, 0, 0.6545]], "relaxed_in": "r²SCAN", "starting_structure": "a calculated one from the Alexandria database"}, "values": {"mean_charges_e": {"Sr": 0.99, "La": 0.02, "Mg": -1.01}, "mean_basin_volumes_Å3": {"Sr": 28.1, "La": 47.2, "Mg": 40.3}}, "ground_state": {"method": "r²SCAN", "program": "our DFT code", "energy_above_hull_meV_per_atom": 92, "magnetic_order": "antiferromagnetic"}, "notes_on_the_results": {"notes": ["The remaining notes are on the crystal's structure and ground state.", "DFT often gives a metal weak moments that the real one lacks, so this one's may not be real."]}, "run_times": {"this_property": ["Our DFT code, r²SCAN single point with Bader charges (6 atoms, 864 k-points, spin-polarised): 52 s on 16 vCPUs (Intel Xeon)."]}}